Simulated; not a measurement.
{"formula": "SrSn2O3", "space_group": "Pcca", "property": "Mössbauer parameters", "of": {"nucleus": "119Sn"}, "method": {"name": "r²SCAN+rVV10", "program": "dft", "known_error": "In our tests its isomer shifts missed 27 measured ones by 0.12 mm/s on average, and its splittings were typically a quarter off, and too large for tin(II)."}, "notes": ["The parameters are for atoms at rest. Velocities are for the γ ray of 23.87 keV. The splitting has the sign of eQVzz, for the excited level's tabulated quadrupole moment Q of −132 mb (Stone, IAEA, INDC(NDS)-0833, 2021).", "The isomer shift is against CaSnO₃ or SnO₂, from the density at the nucleus by a straight line that is fitted to the measured shifts of 27 sites. How well it ranks similar crystals hasn't been tested.", "Spin–orbit coupling is left out, which can move the gradients at and beside Sn. In our tests it moved some heavy elements' by next to nothing, and Bi's in Bi₂Se₃ by over half.", "The remaining notes are on the crystal's structure and ground state.", "The gap in r²SCAN+rVV10 is typically 20 to 30% too narrow, by our tests."], "structure": {"cell": {"a": 5.686, "b": 9.64, "c": 9.831}, "sites": [["Sr", "4d", 0.25, 0, 0.1241], ["Sn", "8f", 0.1326, 0.2878, 0.4097], ["O", "4c", 0, 0.164, 0.25], ["O", "8f", 0.0722, 0.1637, 0.9511]], "relaxed_in": "r²SCAN+rVV10", "starting_structure": "a calculated one from the Open Quantum Materials Database"}, "values": {"sites": {"Sn": {"isomer_shift_mm_per_s": 2.68, "quadrupole_splitting_mm_per_s": 1.94, "Vzz_1e21_V_per_m2": -23.0, "asymmetry": 0.31, "Vzz_axis": "along b"}}}, "ground_state": {"method": "r²SCAN+rVV10", "program": "dft", "energy_above_hull_meV_per_atom": 139, "magnetic_order": "none"}, "notes_on_the_results": {"notes": ["By Löwdin's projections, Sn's valence shell holds 1.56 s and 1.56 p electrons, of which the p orbital along the axis of Vzz holds 0.73 electrons, and the two across it 0.42 each on average. These counts move charge from anions to cations, so they compare only between sites with like neighbours, and to about 0.03 electron. In our tests such counts followed large changes of a gradient, but not always those of about 10%. In a few test crystals an s electron was worth about +3.6 mm/s of shift, and a p electron −0.4."]}, "run_times": {"this_property": ["r²SCAN+rVV10 single point with electric field gradients (24 atoms, 72 k-points): 13 s on 16 vCPUs (AMD EPYC).", "r²SCAN+rVV10 single point (24 atoms, 72 k-points): 20 s on 16 vCPUs (AMD EPYC).", "Together these used 8.8 vCPU-minutes."]}}